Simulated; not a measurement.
{"formula": "CaLa", "space_group": "P4/nmm", "property": "a calculation that gave no result", "of": {"calculation": "magnetocrystalline anisotropy", "settings": {"functional": "r2SCAN", "self-consistent": false}}, "method": {"name": "magnetocrystalline anisotropy, for the crystal as relaxed in r²SCAN", "program": "dft"}, "caution": "The crystal's structure or ground state is in some doubt; see the notes after the results.", "structure": {"origin_choice": 2, "cell": {"a": 3.839, "c": 11.152}, "sites": [["Ca", "2c", 0.25, 0.25, 0.1319], ["La", "2c", 0.25, 0.25, 0.6132]], "relaxed_in": "r²SCAN", "starting_structure": "a calculated one from the Alexandria database"}, "ground_state": {"method": "r²SCAN", "program": "dft", "energy_above_hull_meV_per_atom": 14, "magnetic_order": "antiferromagnetic"}, "notes_on_the_results": {"notes": ["The anisotropy is not settled, since the spins' response to spin–orbit coupling could not be solved.", "The remaining notes are on the crystal's structure and ground state.", "Learned potentials relaxed some other structures of this formula and put them higher, and DFT didn't calculate them, so one may still be lower.", "DFT often gives a metal weak moments that the real one lacks, so this one's may not be real."]}, "run_times": {"this_calculation": ["r²SCAN single point with force-theorem magnetic anisotropy, stopped by an error, 2 runs (8 atoms, 150 k-points, spin-polarised): 95 s to 2.4 min each on 16 vCPUs (AMD EPYC)."]}}